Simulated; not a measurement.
{"formula": "LaSc2Cu2Ga2", "space_group": "R-3m", "property": "plasma frequency and Fermi velocity", "method": {"name": "r²SCAN", "program": "The DFT code and BoltzTraP2 26.3.1", "known_error": "In our tests on 28 metals, its plasma frequencies missed the measured ones by 13% in the median and were mostly too high, most of all in the magnets Fe and FeSn, at 1.7 and 2.6 times the measured."}, "notes": ["BoltzTraP2 interpolated the bands from 144 irreducible k-points. The sums over the Fermi surface are at 300 K, without spin–orbit coupling. The plasma frequency is Drude's, unscreened. All electrons are taken to have one mean free path λ, which isn't calculated. Correlations that make electrons heavier are left out."], "structure": {"cell": {"a": 4.345, "c": 25.942}, "sites": [["La", "3a", 0, 0, 0], ["Sc", "6c", 0, 0, 0.1313], ["Cu", "6c", 0, 0, 0.4227], ["Ga", "6c", 0, 0, 0.2496]], "relaxed_in": "r²SCAN", "starting_structure": "a calculated one from the Alexandria database"}, "values": {"plasma_frequency_eV": 2.15, "rms_fermi_velocity_1e5_m_per_s": 3.32, "resistivity_times_mean_free_path_1e-16_ohm_m2": 36.9, "lowest_plasma_frequency_eV": 2.1, "highest_plasma_frequency_eV": 2.25, "resistivity_times_mean_free_path_along_best_axis_1e-16_ohm_m2": 36.5, "resistivity_times_mean_free_path_along_worst_axis_1e-16_ohm_m2": 37.8}, "ground_state": {"method": "r²SCAN", "program": "dft", "energy_above_hull_meV_per_atom": 46, "magnetic_order": "none"}, "notes_on_the_results": {"notes": ["The plasma frequency is 2.10 eV in the ab plane and 2.25 along c, with a root mean square of 2.15. On their own k-mesh, these sums have 0.32 states per eV and atom at the Fermi level.", "The resistivity times λ is 36.5 × 10⁻¹⁶ Ω m² in the ab plane and 37.8 along c, with a harmonic mean of 36.9."]}, "run_times": {"this_property": ["r²SCAN single point with band energies, 2 runs (7 atoms, 392 k-points): 15 s (bands at 66 k-points) and 20 s (bands at 144 k-points) on 4 vCPUs (AMD EPYC).", "r²SCAN single point with band energies (7 atoms, 392 k-points, bands at 320 k-points): 15 s on 16 vCPUs (AMD EPYC).", "BoltzTraP2, band interpolation and Boltzmann transport, 2 runs (7 atoms, 6 bands): 4 s (66 irreducible k-points) and 4 s (144 irreducible k-points) on 4 vCPUs (Intel Xeon).", "Together these used 6.9 vCPU-minutes."]}}